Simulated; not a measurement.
{"formula": "Y2Ag2Se3S", "space_group": "Cm", "property": "effective masses", "method": {"name": "r²SCAN without spin–orbit coupling or phonons, as the bare bands' conductivity masses, averaged over each edge's carriers at 300 K", "program": "The DFT code and BoltzTraP2 26.3.1", "known_error": "In our tests against HSE06 with spin–orbit coupling, r²SCAN's mean masses were 8% off for the electrons of 12 semiconductors and 13% off for the holes of nine, which were mostly too light."}, "notes": ["A carrier's mass is the harmonic mean over directions.", "The distance to the next band is the least at one k-point, among the states within 0.1 eV of the edge.", "The remaining notes are on the crystal's structure and ground state.", "r²SCAN puts Cu's and Ag's filled d levels too high, so such a compound's gap is typically 0.6 to 1.1 eV too narrow, and can close."], "values": {"electron_mass_mₑ": 0.44, "electron_masses_by_direction_mₑ": {"at 3° from c": 0.34, "along b": 0.41, "at 3° from the normal to the bc plane": 0.71}, "electron_density_of_states_mass_mₑ": 0.43, "effective_density_of_conduction_states_at_300_K_per_cm3": 7.1e+18, "conduction_bottom_at": "Γ", "distance_to_the_next_conduction_band_eV": 0.28, "hole_mass_mₑ": 0.6, "hole_masses_by_direction_mₑ": {"along b": 0.55, "at 30° from [101]": 0.6, "at 11° from [10−1]": 0.65}, "hole_density_of_states_mass_mₑ": 0.58, "effective_density_of_valence_states_at_300_K_per_cm3": 1.1e+19, "valence_top_at": "Γ", "distance_to_the_next_valence_band_eV": 0.47}, "structure": {"cell": {"a": 9.388, "b": 9.634, "c": 4.229, "beta": 90.67}, "sites": [["Ag", "4b", 0, 0.249, 0], ["Y", "2a", 0.2373, 0, 0.7561], ["Y", "2a", 0.7524, 0, 0.2], ["Se", "2a", 0.4467, 0, 0.2575], ["Se", "4b", 0.248, 0.2977, 0.7051], ["S", "2a", 0.0462, 0, 0.2429]], "relaxed_in": "r²SCAN", "starting_structure": "a calculated one from the Open Quantum Materials Database"}, "ground_state": {"method": "r²SCAN", "program": "dft", "energy_above_hull_meV_per_atom": 11, "magnetic_order": "none"}, "run_times": {"this_property": ["r²SCAN single point with band energies, 2 runs (8 atoms, 48 k-points): 14 s (bands at 35 k-points) and 18 s (bands at 76 k-points) on 4 vCPUs (AMD EPYC).", "r²SCAN single point with band energies, 4 runs (8 atoms, 48 k-points): from 11 s (bands at 320 k-points) to 16 s (bands at 283 k-points) on 16 vCPUs (AMD EPYC), summing to 56 s.", "BoltzTraP2, band interpolation and Boltzmann transport (8 atoms, 3 bands, 593 irreducible k-points): 22 s on 4 vCPUs (Intel Xeon).", "Together these used 19 vCPU-minutes."]}}